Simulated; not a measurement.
{"formula": "Tl3Ba2US6", "space_group": "C2/m", "property": "orbital make-up of the electronic states", "method": {"name": "r²SCAN+rVV10, with Löwdin's projections of the states", "program": "our DFT code", "known_error": "In our tests on 61 crystals, our DFT code and VASP agreed within 0.05 eV on a centre and 1 point on a share nine times in ten, but another choice of orbitals often changes a share by 10 to 60% of itself, and typically moves a centre by 0.1 eV, or by 0.3 for an early metal's d and 0.7 for a metal's p."}, "notes": ["Our DFT code projects the states on free atoms' orbitals, made orthogonal by Löwdin's method, and our own script averages over energy, so counts and shares are approximate.", "A shell's centre is the mean energy of the middle 80% of its filled states, over all its element's atoms, and its marks are the means around their 10% and 90% points. Its count includes its share of the bonds, so a formally empty shell has one too.", "In reality the 5f states of U are much changed by spin–orbit coupling and by correlation, which are left out, so their figures are only a rough guide.", "The shares of the highest filled and the lowest empty state are means over any states that are degenerate with them. Those within 0.3 eV can differ, since a flatter band nearby can outweigh that state.", "The rest of the states lies in shells that aren't named, such as most elements' outer s, or in no orbital, as between the atoms. Most metals' empty p shells aren't projected on, so their neighbours' counts and shares take in part of that weight.", "The empty d shell of Ba is projected on for the shares, and not for the counts.", "The d shells of Ba and U are wide enough to take in part of the neighbours' states, so their weight in the filled states can be too high.", "These states are calculated without spin–orbit coupling, which would split Ba 5p and Tl 6p.", "The remaining notes are on the crystal's structure and ground state.", "A partly filled 5f shell has several states in r²SCAN, and a calculation can end in one that is up to 0.1 eV per atom above the lowest, with another gap and another ranking of the magnetic orders.", "The ground state's moments on uranium are the spins alone, without the orbital moments that spin–orbit coupling brings. The real moments on uranium, and their order, may be quite different, or they may vanish.", "r²SCAN puts the filled 5f levels of uranium too high and the empty ones too low, so the real gap may be much wider than r²SCAN's.", "With spin–orbit coupling a gap in r²SCAN+rVV10 is usually too narrow, so it needn't be nearer the real one than the gap without.", "r²SCAN+rVV10 can choose the wrong magnetic order, or give one to a crystal that really has none."], "structure": {"cell": {"a": 7.633, "b": 13.117, "c": 7.544, "beta": 109.01}, "sites": [["Tl", "2a", 0, 0, 0], ["Tl", "4g", 0, 0.3361, 0], ["Ba", "4h", 0, 0.1663, 0.5], ["U", "2d", 0, 0.5, 0.5], ["S", "4i", 0.2887, 0, 0.7237], ["S", "8j", 0.2118, 0.3588, 0.7083]], "relaxed_in": "r²SCAN+rVV10", "starting_structure": "a calculated one from the Alexandria database"}, "values": {"filled_shells": {"Tl 6s": {"electrons_per_atom": 1.9, "centre_eV": -4.16, "lower_mark_eV": -5.3, "upper_mark_eV": -0.7}, "Tl 6p": {"electrons_per_atom": 0.9, "centre_eV": null, "lower_mark_eV": null, "upper_mark_eV": -1.3}, "Ba 5p": {"electrons_per_atom": 6.0, "centre_eV": -12.37, "lower_mark_eV": -13.0, "upper_mark_eV": -11.1}, "U 6d": {"electrons_per_atom": 2.7, "centre_eV": null, "lower_mark_eV": null, "upper_mark_eV": -1.2}, "U 5f": {"electrons_per_atom": 2.8, "centre_eV": -0.77, "lower_mark_eV": -2.0, "upper_mark_eV": 0.0}, "S 3p": {"electrons_per_atom": 4.8, "centre_eV": -1.86, "lower_mark_eV": -3.5, "upper_mark_eV": -0.9}}, "shares_within_0.3_eV_of_the_valence_band_top_percent": {"U 5f": 98, "S 3p": 1}, "shares_within_0.3_eV_of_the_conduction_band_bottom_percent": {"U 5f": 67, "S 3p": 18, "Ba 5d": 5, "Tl 6p": 5, "Tl 6s": 1, "the rest": 4}, "shares_of_the_highest_filled_state_percent": {"U 5f": 99}, "shares_of_the_lowest_empty_state_percent": {"U 5f": 69, "S 3p": 11, "Tl 6p": 8, "Ba 5d": 6, "Tl 6s": 1, "the rest": 4}}, "ground_state": {"method": "r²SCAN+rVV10", "program": "our DFT code", "energy_above_hull_meV_per_atom": 11, "magnetic_order": "antiferromagnetic"}, "notes_on_the_results": {"notes": ["Part of Tl 6p lies far down, among the s bands, which pull its lower mark down to −12.0 eV, and can pull its centre too, which comes out at −3.77 eV, so neither is given as a value.", "Part of U 6d lies far down, among the s bands, which pull its lower mark down to −12.1 eV, and can pull its centre too, which comes out at −4.29 eV, so neither is given as a value.", "Energies are from the valence-band top, and states are counted down to −12 eV, or −17 for Tl 6s, Tl 6p, Ba 5p, U 6d and S 3p. A shell may have gaps between its marks, so its centre is a mean and needn't be a level. Weight in a distant band can pull a mark far out, and the centre too.", "The highest energy at which Ba 5p holds most of the states is −12.23 eV, with no empty range between that and the next filled states.", "The remaining notes are on the crystal's structure and ground state.", "The spins lie 7.5 Å or more apart and hardly couple, so they would be paramagnetic at all but the lowest temperatures."]}, "run_times": {"this_property": ["Our DFT code, r²SCAN+rVV10 single point with density of states, 2 runs (24 atoms, 48 k-points, 324-point k-mesh for the density of states, spin-polarised): 1.8 to 2.1 min each on 16 vCPUs.", "Of these, the runs added for the analysis of the shells (methods run: r²SCAN+rVV10) used 29 vCPU-minutes.", "Of these, the runs added for the analysis of the band edges (methods run: r²SCAN+rVV10) used 34 vCPU-minutes.", "A calculation may also rest on runs that weren't added for it."]}}